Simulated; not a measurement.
{"formula": "HfS2", "space_group": "P-3m1", "property": "refractive index and optical absorption", "method": {"name": "r²SCAN+rVV10 by independent particles, moved to HSE06's gap, without excitons, local fields, phonons or spin–orbit coupling", "program": "dft", "known_error": "In our tests on 54 crystals with direct gaps over 1.2 eV, it missed the refractive index measured below the gap by 3% on average, while Abbe numbers were about a quarter too high, and absorption near the edge was often only half the measured."}, "notes": ["Local fields would lower the index and the absorption most for light polarised perpendicular to its layers. In our tests on four layered semiconductors, that index less the one within the layers was 0.2 to 0.6 too high, so a large birefringence may be half the real one, and a small one many times too small or of the wrong sign.", "The onsets share the error of HSE06's gap. In our tests on 150 semiconductors to which it gave 1 to 4 eV, HSE06 missed the measured gap by 0.3 eV on average, and was up to about 1 eV too narrow in ionic ones.", "Coordinates of k are in the reciprocal axes of the conventional cell.", "The remaining notes are on the crystal's structure and ground state.", "The gap in r²SCAN+rVV10 is typically 20 to 30% too narrow, by our tests."], "caution": "Some of these results are doubtful; see the notes after them.", "values": {"refractive_index_at_long_wavelengths": 2.75, "electronic_permittivity": 7.59, "refractive_index_at_589_nm": 3.07, "refractive_index_at_589_nm_by_polarisation": {"across c": 3.23, "along c": 2.74}, "birefringence_at_long_wavelengths": 0.363, "birefringence_at_589_nm": 0.489, "abbe_number": null, "onset_of_direct_absorption_at_1_per_μm_eV": 2.78, "onset_above_band_gap_eV": 0.93, "onset_of_direct_absorption_at_10_per_μm_eV": 2.9, "direct_absorption_at_589_nm_per_μm": 0, "efficiency_of_an_ideal_solar_cell_0.5_μm_thick_by_direct_absorption_percent": 4.5}, "measured": ["Measured: electronic permittivity 5.3 (CdI2 type, in the basal plane, 298 K, infrared reflectance).", "Measured: electronic permittivity 6.2 (CdI2 type, in the basal plane, 298 K, infrared reflectance).", "Measured: refractive index 2.49."], "structure": {"cell": {"a": 3.63, "c": 5.879}, "sites": [["Hf", "1a", 0, 0, 0], ["S", "2d", "1/3", "2/3", 0.2446]], "relaxed_in": "r²SCAN+rVV10", "starting_structure": "a calculated one from the Materials Project"}, "ground_state": {"method": "r²SCAN+rVV10", "program": "dft", "energy_above_hull_meV_per_atom": 0, "magnetic_order": "none"}, "notes_on_the_results": {"notes": ["Every transition is moved up by 0.60 eV, which makes the least direct gap 2.78 eV, as in HSE06. The band gap in HSE06 is 1.85 eV, and without phonons nothing is absorbed between the two.", "The transition across r²SCAN+rVV10's least direct gap, at a point near k = (0, 0.29, 0.26), is weak: its Kane energy 2|p|²/m is 0.86 eV, as a mean over polarisations (0.52 across c and 1.6 along c). The first transition at that point whose mean Kane energy is 1 eV or more lies 0.62 eV higher.", "Up to 10 eV, the mean ε₂, smoothed, has peaks of 17 at 3.6 eV and 9.1 at 7.2 eV.", "The mean index rises by 0.3793 from 656 to 486 nm, for an Abbe number of 5.5, which doesn't count, since the crystal absorbs at or near those wavelengths.", "Sunlight (AM1.5G) offers 18.1 mA/cm² above the band gap of 1.85 eV, of which a film 500 nm thick on a mirror, with no reflection at its front, absorbs 3.2. With only the radiative loss of a perfect absorber with that gap, a film's efficiency would be 4.5%. That counts only direct absorption. With so indirect a gap a real film also absorbs with a phonon's help, as silicon does, and could be far more efficient.", "The remaining notes are on the crystal's structure and ground state.", "Only estimates put some other structures of this formula higher, so one may still be lower. They rest on stored DFT results in the DFT code's r²SCAN, shifted by a fit to the scale of the DFT code's r²SCAN+rVV10. Only the shift depends on structures that a learned potential relaxed."]}, "run_times": {"this_property": ["HSE06 single point with band energies (3 atoms, 288 k-points, bands at 5 k-points): 28 s on 16 vCPUs (AMD EPYC).", "r²SCAN+rVV10 single point with independent-particle optics, 2 runs (3 atoms, 288 k-points): 10 s (1 k-point for the optics, 11 empty bands) and 32 s (19 empty bands) on 4 vCPUs (Intel Xeon).", "Together these used 10 vCPU-minutes."]}}